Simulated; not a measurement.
{"formula": "Sr2CuAs2", "space_group": "C2/m", "property": "orbital make-up of the electronic states", "method": {"name": "r²SCAN+rVV10, with Löwdin's projections of the states", "program": "our DFT code", "known_error": "In our tests on 61 crystals, our DFT code and VASP agreed within 0.05 eV on a centre and 1 point on a share nine times in ten, but another choice of orbitals often changes a share by 10 to 60% of itself, and typically moves a centre by 0.1 eV, or by 0.3 for an early metal's d and 0.7 for a metal's p."}, "notes": ["Our DFT code projects the states on free atoms' orbitals, made orthogonal by Löwdin's method, and our own script averages over energy, so counts and shares are approximate.", "A shell's centre is the mean energy of the middle 80% of its filled states, over all its element's atoms, and its marks are the means around their 10% and 90% points. Its count includes its share of the bonds, so a formally empty shell has one too.", "Energies are from the Fermi level, and states are counted down to −12 eV, or −17 for As 4s and As 4p. A shell may have gaps between its marks, so its centre is a mean and needn't be a level. Weight in a distant band can pull a mark far out, and the centre too.", "Densities of states are of both spins, and are converged to about 5%, except beside narrow peaks and in dips. Those at the Fermi level are averaged over about 0.1 eV, so beside a steep edge they take in its tail.", "The rest of the states lies in shells that aren't named, such as most elements' outer s, or in no orbital, as between the atoms. Most metals' empty p shells aren't projected on, so their neighbours' counts and shares take in part of that weight.", "The empty d shell of Sr is projected on for the shares, and not for the counts.", "The d shell of Sr is wide enough to take in part of the neighbours' states, so its weight at the Fermi level can be too high."], "caution": "Some of these results are doubtful; see the notes after them.", "values": {"filled_shells": {"Cu 3d": {"electrons_per_atom": 9.8, "centre_eV": -3.71, "lower_mark_eV": -4.5, "upper_mark_eV": -2.5}, "As 4s": {"electrons_per_atom": 1.7, "centre_eV": -11.1, "lower_mark_eV": -13.0, "upper_mark_eV": -8.4}, "As 4p": {"electrons_per_atom": 4.5, "centre_eV": -3.0, "lower_mark_eV": -5.3, "upper_mark_eV": -1.3}}, "states_at_the_fermi_level_per_eV_per_atom": 0.036, "mean_states_per_eV_per_atom_in_ranges_from_the_fermi_level": {"−1.5 to 0 eV": 0.25, "−0.3 to 0 eV": 0.017, "0 to 0.3 eV": 0.28, "0 to 1.5 eV": 0.44}, "shares_at_the_fermi_level_percent": {"Sr 4d": 60, "As 4p": 21, "Cu 3d": 2, "As 4s": 2, "the rest": 16}, "states_at_the_fermi_level_per_eV_per_atom_of_its_element": {"Sr 4d": 0.054, "Cu 3d": 0.004, "As 4s": 0.001, "As 4p": 0.019}}, "structure": {"cell": {"a": 11.36, "b": 4.243, "c": 10.892, "beta": 110.12}, "sites": [["Sr", "4i", 0.0869, 0, 0.4065], ["Sr", "4i", 0.3059, 0, 0.856], ["Cu", "4i", 0.423, 0, 0.178], ["As", "4i", 0.046, 0, 0.9091], ["As", "4i", 0.3436, 0, 0.3543]], "relaxed_in": "r²SCAN+rVV10", "starting_structure": "a calculated one from the Alexandria database"}, "ground_state": {"method": "r²SCAN+rVV10", "program": "our DFT code", "energy_above_hull_meV_per_atom": 62, "magnetic_order": "none"}, "notes_on_the_results": {"notes": ["Averaged over about 0.1 eV, the curve that gives the ranges' means has 0.098 at its own Fermi level, so the figures at the Fermi level depend much on how the states are smeared and sampled.", "Within 1.5 eV of the Fermi level the density of states, per eV and atom and averaged over about 0.1 eV, is highest (0.74) at −1.40 eV. Within 1.5 eV of the Fermi level it is lowest (0.019) at −0.15 eV.", "The remaining notes are on the crystal's structure and ground state.", "The ground state's bands, in r²SCAN+rVV10, touch or overlap only slightly, and that functional can close a real gap."]}, "run_times": {"this_property": ["Our DFT code, r²SCAN+rVV10 single point with density of states, 2 runs (10 atoms, 9×9×9 k-mesh, 17×17×17 k-mesh for the density of states): 91 s to 2.4 min each on 16 vCPUs (AMD EPYC).", "Of these, the runs added for the analysis of the shells (methods run: r²SCAN+rVV10) used 24 vCPU-minutes.", "Of these, the runs added for the analysis of the Fermi level (methods run: r²SCAN+rVV10) used 38 vCPU-minutes.", "A calculation may also rest on runs that weren't added for it."]}}